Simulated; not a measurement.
{"formula": "LaHoH2I4", "space_group": "P-6m2", "property": "relaxed structure and formation energy", "method": {"name": "r²SCAN+rVV10", "program": "our DFT code", "known_error": "On layered crystals in our tests, it missed measured formation enthalpies by 0.08 eV per atom and volumes by 1.9% on average. Its competing phases and elements may have used any of our builds. Put on one zero, their energies agreed within 0.13 meV per atom in nine of ten, but about one magnetic run in fifty ended in another state."}, "notes": ["A learned potential took the relaxation's first steps, and DFT finished it. No distortion of lower symmetry was looked for, except any that an order of spins or orbitals brings, so the crystal may be unstable against one.", "The values with spin–orbit coupling rest on a further run, with no atom moved. All the others leave it out. In our tests on six compounds, our DFT code and VASP differed by 0.01 eV per atom on average in the coupling's effect on the formation energy.", "The hull is built from a list of measured and predicted phases of these elements, in the same method. Most of those were relaxed by a learned potential and then loosely by DFT, which in a few left the potential's cell as it was.", "The formation energy leaves out zero-point energy, which matters with so much hydrogen.", "A label such as H1 counts that element's sites, in the structure's order.", "Our list of phases has no other structure of this formula, so none was compared.", "Ho is calculated as trivalent, with its 4f electrons held in the core, so their moment and levels are left out. Its PAW file is pslibrary's, regenerated with an added f projector that was set by agreement with VASP.", "Holding 4f in the core leaves false steps in formation energy from one lanthanide to the next. The energy above the hull mostly cancels these steps. A frozen 4f shell overstates the lanthanides' contraction. In our r²SCAN tests against measured cells, insulators' volumes were typically 2% too large with Pr or Nd and 1 to 2% too small with Dy to Tm, against 0.5% too large with Y, La or Lu.", "The gap in r²SCAN+rVV10 is usually too narrow, but the 4f levels that are left out, above all Pr's and Tb's, can really lie inside a wide gap, and make the real one narrower still.", "With spin–orbit coupling a gap in r²SCAN+rVV10 is usually too narrow, so it needn't be nearer the real one than the gap without.", "Its values with spin–orbit coupling are our DFT code's without it, plus the changes that VASP finds in r²SCAN, since our DFT code can't add it with our PAW files that hold 4f electrons in the core."], "structure": {"cell": {"a": 4.084, "c": 15.487}, "sites": [["La", "1a", 0, 0, 0], ["Ho", "1b", 0, 0, 0.5], ["H", "1c", "1/3", "2/3", 0], ["H", "1f", "2/3", "1/3", 0.5], ["I", "2h", "1/3", "2/3", 0.3673], ["I", "2i", "2/3", "1/3", 0.1441]], "relaxed_in": "r²SCAN+rVV10", "before_relaxation": {"source": "a calculated one from the Open Quantum Materials Database", "space_group": "P-6m2", "cell": {"a": 4.104, "c": 16.646}, "sites": [["La", "1a", 0, 0, 0], ["Ho", "1b", 0, 0, 0.5], ["H", "1c", "1/3", "2/3", 0], ["H", "1f", "2/3", "1/3", 0.5], ["I", "2h", "1/3", "2/3", 0.376], ["I", "2i", "2/3", "1/3", 0.1338]]}}, "values": {"formation_energy_eV_per_atom": -1.434, "energy_above_hull_meV_per_atom": 17, "band_gap_eV": 2.9, "gap_is_direct": false, "least_direct_gap_eV": 2.93, "density_g_per_cm3": 6.04, "volume_Å3_per_atom": 27.96, "magnetic_order_without_4f_moments": "none", "formation_energy_with_spin_orbit_eV_per_atom": -1.418, "band_gap_with_spin_orbit_eV": 2.8, "least_direct_gap_with_spin_orbit_eV": 2.82, "dimensions_of_bonding": 2, "is_polar": false, "nearest_neighbours_Å": {"Ho–H": 2.36, "La–H": 2.36, "Ho–I": 3.13, "La–I": 3.25}, "neighbours": {"La": "3 H at 2.36 Å and 6 I at 3.25 Å [LaH₃I₆ tricapped trigonal prism]", "Ho": "3 H at 2.36 Å and 6 I at 3.13 Å", "H1": "3 La at 2.36 Å", "H2": "3 Ho at 2.36 Å", "I1": "3 Ho at 3.13 Å", "I2": "3 La at 3.25 Å"}, "lowest_mixture_of_other_formulas": [{"formula": "HoHI2", "space_group": "P6_3/mmc", "share_of_atoms": 0.5, "formation_energy_eV_per_atom": -1.388, "structure_is_from": "OQMD"}, {"formula": "LaHI2", "space_group": "P6_3/mmc", "share_of_atoms": 0.5, "formation_energy_eV_per_atom": -1.515, "structure_is_by_analogy": true}], "energy_above_that_mixture_meV_per_atom": 17}, "notes_on_the_results": {"notes": ["Through its 3 H and 6 I, La shares faces with 6 La. Through its 3 H and 6 I, Ho shares faces with 6 Ho.", "The strongest bonds, judged by their lengths, form layers, and the shortest contact between those is I–I at 4.18 Å.", "The formation energy is relative to double hcp La, hcp Ho (taken without spin, though weak 5d moments would lower that metal by about 20 meV per atom in r²SCAN with 4f frozen), H₂ molecules and solid I₂.", "No moments survive from a start with parallel spins.", "The band gap is indirect, from a point near k = (0.08, 0, 0.49) to Γ. At their nearest, the two edges' k-points lie 0.24 Å⁻¹ apart. The least direct gap lies at Γ. Here k is in the reciprocal axes of the conventional cell.", "In VASP's r²SCAN, the gap with spin–orbit coupling is 2.81 eV, against 2.91 eV without it. Its band edges weren't searched for again with spin–orbit coupling, so its gap with that may be too wide."]}, "run_times": {"relaxation_and_ground_state": ["The learned potential PET-OMat, first guess at the structure, which DFT may not use (8 atoms): 9 s on 4 vCPUs (AMD EPYC).", "Our DFT code, r²SCAN+rVV10 single point (8 atoms, 72 k-points, spin-polarised): 44 s on 4 vCPUs (Intel Xeon).", "Our DFT code, r²SCAN+rVV10 relaxation, 2 runs (8 atoms, 72 k-points): 12 s (2 steps) and 22 s (6 steps) on 4 vCPUs (Intel Xeon).", "Our DFT code, r²SCAN+rVV10 relaxation (8 atoms, 243 k-points, 4 steps): 14 s on 16 vCPUs (Intel Xeon).", "Our DFT code, r²SCAN+rVV10 single point with band energies, 3 runs (8 atoms, 72 k-points): from 11 s (bands at 15 k-points) to 16 s (bands at 47 k-points) on 4 vCPUs (Intel Xeon), summing to 42 s."]}}